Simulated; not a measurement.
{"formula": "Na2AlF5", "space_group": "Cmcm", "property": "Bader charges", "method": {"name": "r²SCAN, with Bader's analysis of the density", "program": "our DFT code", "known_error": "In our tests on over 100 crystals, our DFT code's and VASP's mean charges of an element differed by 0.01 e in the median, and by about 0.3 e at most, in perchlorates, where our DFT code's match a calculation with all the electrons."}, "notes": ["A Bader charge is not an oxidation state: in a salt it's usually smaller, and in an alloy it also counts how the atoms share the space.", "Our own script averages the atoms' charges, and gives any maximum of the density on a bond between two like atoms of a non-metal or metalloid to those atoms.", "The remaining notes are on the crystal's structure and ground state.", "The gap of a halide in r²SCAN is typically 25 to 35% too narrow, by our tests."], "values": {"mean_charges_e": {"Na": 0.91, "Al": 2.64, "F": -0.89}, "mean_basin_volumes_Å3": {"Na": 8.8, "Al": 3.0, "F": 16.3}}, "structure": {"cell": {"a": 3.708, "b": 11.28, "c": 10.328}, "sites": [["Na", "8f", 0, 0.1369, 0.0649], ["Al", "4c", 0, 0.8425, 0.25], ["F", "4c", 0, 0.3313, 0.25], ["F", "8f", 0, 0.048, 0.6276], ["F", "8f", 0, 0.2699, 0.6234]], "relaxed_in": "r²SCAN", "starting_structure": "a calculated one from the Alexandria database"}, "ground_state": {"method": "r²SCAN", "program": "our DFT code", "energy_above_hull_meV_per_atom": 39, "magnetic_order": "none"}, "notes_on_the_results": {"notes": ["The basins leave out 6% of the cell, where the density is under 0.001 electrons per bohr³."]}, "run_times": {"this_property": ["Our DFT code, r²SCAN single point with Bader charges (16 atoms, 180 k-points): 17 s on 4 vCPUs (Intel Xeon)."]}}